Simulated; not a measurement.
{"formula": "MgCu9In2", "space_group": "R-3m", "property": "orbital make-up of the electronic states", "method": {"name": "r²SCAN, with Löwdin's projections of the states", "program": "our DFT code", "known_error": "In our tests on 61 crystals, our DFT code and VASP agreed within 0.05 eV on a centre and 1 point on a share nine times in ten, but another choice of orbitals often changes a share by 10 to 60% of itself, and typically moves a centre by 0.1 eV, or by 0.3 for an early metal's d and 0.7 for a metal's p."}, "notes": ["Our DFT code projects the states on free atoms' orbitals, made orthogonal by Löwdin's method, and our own script averages over energy, so counts and shares are approximate.", "A shell's centre is the mean energy of the middle 80% of its filled states, over all its element's atoms, and its marks are the means around their 10% and 90% points. Its count includes its share of the bonds, so a formally empty shell has one too.", "Energies are from the Fermi level, and states are counted down to −12 eV, or −17 for In 5s and In 5p. A shell may have gaps between its marks, so its centre is a mean and needn't be a level. Weight in a distant band can pull a mark far out, and the centre too.", "Densities of states are of both spins, and are converged to about 5%, except beside narrow peaks and in dips. Those at the Fermi level are averaged over about 0.1 eV, so beside a steep edge they take in its tail.", "These states are calculated without spin–orbit coupling, which would split In 5p."], "caution": "Some of these results are doubtful; see the notes after them.", "values": {"filled_shells": {"Cu 3d": {"electrons_per_atom": 9.8, "centre_eV": -3.09, "lower_mark_eV": -4.4, "upper_mark_eV": -1.9}, "In 5s": {"electrons_per_atom": 1.3, "centre_eV": -5.7, "lower_mark_eV": -9.3, "upper_mark_eV": -1.0}, "In 5p": {"electrons_per_atom": 2.5, "centre_eV": -3.93, "lower_mark_eV": -7.7, "upper_mark_eV": -0.5}}, "states_at_the_fermi_level_per_eV_per_atom": 0.37, "mean_states_per_eV_per_atom_in_ranges_from_the_fermi_level": {"−1.5 to 0 eV": 0.37, "−0.3 to 0 eV": 0.36, "0 to 0.3 eV": 0.36, "0 to 1.5 eV": 0.26}, "shares_at_the_fermi_level_percent": {"In 5p": 24, "Cu 3d": 23, "In 5s": 5, "the rest": 48}, "states_at_the_fermi_level_per_eV_per_atom_of_its_element": {"Cu 3d": 0.11, "In 5s": 0.12, "In 5p": 0.54}}, "structure": {"cell": {"a": 4.951, "c": 23.952}, "sites": [["Mg", "3a", 0, 0, 0], ["Cu", "3b", 0, 0, 0.5], ["Cu", "6c", 0, 0, 0.3335], ["Cu", "18h", 0.1654, 0.8346, 0.2501], ["In", "6c", 0, 0, 0.1396]], "relaxed_in": "r²SCAN", "starting_structure": "a calculated one from the Alexandria database"}, "ground_state": {"method": "r²SCAN", "program": "our DFT code", "energy_above_hull_meV_per_atom": 57, "magnetic_order": "none"}, "notes_on_the_results": {"notes": ["Within 1.5 eV of the Fermi level the density of states, per eV and atom and averaged over about 0.1 eV, is highest (0.51) at the lower end of that range. Within 1.5 eV of the Fermi level it is lowest (0.17) at +1.20 eV.", "The rest of the states lies in shells that aren't named, such as most elements' outer s, or in no orbital, as between the atoms. At the Fermi level it is so large that the named shells are a poor description. Most metals' empty p shells aren't projected on, so their neighbours' counts and shares take in part of that weight."]}, "run_times": {"this_property": ["Our DFT code, r²SCAN single point with density of states (12 atoms, 9×9×9 k-mesh, 16×16×16 k-mesh for the density of states): 60 s on 16 vCPUs (Intel Xeon)."]}}